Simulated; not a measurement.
{"formula": "Tl2NpO2Cl4", "space_group": "C2/m", "property": "band gap", "method": {"name": "HSE06, without phonons or spin–orbit coupling", "program": "dft", "known_error": "We have no test on such magnets, and in our tests on four magnetic dioxides of actinides HSE06 missed the measured gap by 0.3 eV on average."}, "notes": ["Spin–orbit coupling, which is left out, may narrow this gap.", "In our tests on 202 insulators with thallium, it took 0.15 eV off the gap in the median, and up to 1.0.", "Coordinates of k are in the reciprocal axes of the conventional cell.", "The remaining notes are on the crystal's structure and ground state.", "A partly filled 5f shell has several states in r²SCAN, and a calculation can end in one that is up to 0.1 eV per atom above the lowest, with another gap and another ranking of the magnetic orders.", "The ground state's moments on neptunium are the spins alone, without the orbital moments that spin–orbit coupling brings. The real moments on neptunium, and their order, may be quite different, or they may vanish.", "r²SCAN puts the filled 5f levels of neptunium too high and the empty ones too low, so the real gap may be much wider than r²SCAN's, as it was by 1.5 to 2 eV in our tests of three dioxides.", "r²SCAN+rVV10 can choose the wrong magnetic order, or give one to a crystal that really has none."], "caution": "The crystal's structure or ground state is in some doubt; see the notes after the results.", "values": {"band_gap_eV": 2.8, "gap_type": "direct", "valence_top_at": "zone-boundary point k = (0.5, 0.5, −0.5)", "conduction_bottom_at": "zone-boundary point k = (0.5, 0.5, −0.5)", "least_direct_gap_eV": 2.8, "band_gap_with_spin_orbit_eV": null, "sizes_of_the_largest_moments_within_atomic_spheres_μB": {"Np": 0.81}}, "structure": {"cell": {"a": 11.114, "b": 7.369, "c": 5.441, "beta": 99.16}, "sites": [["Tl", "4i", 0.3361, 0, 0.6935], ["Np", "2a", 0, 0, 0], ["O", "4i", 0.1224, 0, 0.2485], ["Cl", "8j", 0.1101, 0.26, 0.7828]], "relaxed_in": "r²SCAN+rVV10", "starting_structure": "a calculated one from the Alexandria database"}, "ground_state": {"method": "r²SCAN+rVV10", "program": "dft", "energy_above_hull_meV_per_atom": 3, "band_gap_eV": 1.26, "band_gap_with_spin_orbit_eV": 0.92, "magnetic_order": "ferromagnetic", "kind_of_order_is_decided_in_this_method": false}, "notes_on_the_results": {"notes": ["Both edges belong to the majority spin.", "The valence bands are as high at the zone-boundary point k = (1, 0, −0.5), to within 0.01 eV.", "HSE06 with spin–orbit coupling isn't set up here for magnets. The change that the coupling makes in r²SCAN+rVV10 would leave a gap of 2.46 eV, but what it does to this partly filled shell there needn't hold in HSE06.", "The remaining notes are on the crystal's structure and ground state.", "The magnetic order is undecided, since the lowest states are too close to rank with confidence.", "The gap depends on the order: in r²SCAN+rVV10 and on the same k-points, another state, with opposed spins and no net moment, has a gap that is 0.09 eV wider."]}, "run_times": {"this_property": ["HSE06 single point with band energies, 2 runs (9 atoms, 36 k-points, bands at 4 k-points, spin-polarised): 63 to 65 s each on 16 vCPUs (AMD EPYC).", "PBEsol+U single point, 2 runs (9 atoms, 12 k-points, spin-polarised): 4 to 5 s each on 4 vCPUs (AMD EPYC).", "PBEsol+U search for the lowest filling of the orbitals (9 atoms, 12 k-points, spin-polarised, light settings): 16 s on 4 vCPUs (Intel Xeon).", "Together these used 36 vCPU-minutes."]}}